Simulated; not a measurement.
{"material": "amorphous Si₆₀Ca₄₀ oxynitride with 19% N", "family": "silicate glasses and oxynitrides", "design": {"base": "Si", "second": "Ca", "second_percent": 40, "third": null, "third_percent": 0, "fourth": null, "fourth_percent": 0, "nitrogen": 19}, "nominal_atomic_percent": {"Ca": 16.25, "N": 11.28, "O": 48.09, "Si": 24.38}, "method": "One cell of this glass, which learned potentials quenched from the melt and DFT then relaxed. One cell's values scatter about the glass's. Springs kept the hot anions from pairing. So fast a quench leaves more disorder than a real glass has, and the composition may really crystallise or unmix. VASP then calculated the cells in r²SCAN+rVV10 at one k-point, without spin. A cell counts as relaxed if no force is over 0.15 eV/Å. A learned potential proposes how the ions follow a strain or a field, and directions in which it slides are pinned. That can leave one cell's modulus a fifth too high. The moduli are Voigt's averages, an upper bound. Neighbours are counted within 1.32 times the cation's usual distance to its three nearest anions, and their means are over the cations. The mean bond length averages each kind of bond's median. The formation energy is from the elements' crystals and molecules, whose runs had their own cutoff and k-meshes, with no correction. The electrons' responses are plain r²SCAN's. The spectrum is of independent electrons on a finer mesh, with the empty bands raised by HSE06's shift. Tauc's line is fitted where α is 30,000 to 200,000 per cm, and no gap is given where it ends well below the cells' lowest transitions. The index is at 633 nm, from ε∞ in a finite field, with that spectrum's dispersion.", "check_against_measurements": {"summary": "Against measurements on dense films and bulk glasses of oxides and oxynitrides, this method's mean error, and its root-mean-square error in a change, were: density 1% low and 5% (45 cases); Young's modulus 18% low and 21% (29 cases); index 1% high and 3% (34 cases); dielectric constant κ 3% low and 37% (76 cases); Tauc gap 13% low and 23% (31 cases, and 1 with no value). Over amorphous materials of all sorts, they were 1% high and 2% for 50 bond lengths, and 1% high and 13% for 53 coordination numbers. No formation energy or thermal conductivity was compared.", "properties": {"density": {"bar": "met", "least_change_taken_as_resolved": "12%"}, "Young's modulus": {"bar": "missed, with an error in a change of 21% (23% among films), against a bar of 11% and 64% for predicting no change", "least_change_taken_as_resolved": "26%"}, "refractive index": {"bar": "missed, with an error in a change of 4.1% among films, against a bar of 3.5% and 19% for predicting no change", "least_change_taken_as_resolved": "7%"}, "dielectric constant κ": {"bar": "missed, with an error in a change of 37% (45% among films), against a bar of 15% and 90% for predicting no change", "least_change_taken_as_resolved": "57%"}, "Tauc gap": {"bar": "missed, with an error in a change of 23%, against a bar of 9% and 39% for predicting no change", "least_change_taken_as_resolved": "26%"}, "mean bond length": {"bar": "missed, with an error in a change of 2.7% among films, against a bar of 2% and 22% for predicting no change", "least_change_taken_as_resolved": "4%"}, "mean coordination number": {"bar": "missed, with an error in a change of 13% (15% among films), against a bar of 10% and 69% for predicting no change", "least_change_taken_as_resolved": "17%"}}}, "atoms_in_the_cell": {"Ca": 15, "N": 10, "O": 46, "Si": 23}, "density_g_per_cm3": 2.793, "youngs_modulus_gpa": 84.919, "mean_coordination": 4.816, "mean_bond_length_angstrom": 2.026, "formation_energy_ev_per_atom": -2.824, "bulk_modulus_gpa": 62.977, "shear_modulus_gpa": 33.295, "failures": [], "structure_from_the_learned_potential": {"cubic_cell_side_angstrom": 10.848, "positions_angstrom": {"Ca": [[1.066, 0.623, 5.397], [7.316, 4.264, 10.259], [4.511, 10.4, 1.65], [8.588, 3.905, 2.333], [1.976, 1.54, 10.136], [1.801, 8.446, 10.829], [7.497, 9.597, 3.93], [0.681, 2.729, 2.609], [6.244, 7.606, 1.111], [0.533, 5.138, 0.163], [3.752, 2.4, 3.876], [9.175, 10.574, 1.406], [4.022, 3.139, 7.689], [0.104, 5.665, 7.68], [5.796, 1.181, 9.894]], "N": [[6.181, 6.22, 9.76], [4.199, 10.515, 8.791], [2.102, 7.236, 6.875], [1.886, 6.453, 1.903], [10.282, 7.252, 3.192], [10.096, 9.434, 10.265], [4.027, 7.927, 10.157], [3.915, 5.357, 0.331], [7.824, 2.949, 6.052], [10.487, 4.077, 6.026]], "O": [[6.696, 2.899, 3.513], [1.723, 2.836, 4.728], [4.096, 2.685, 10.371], [9.795, 9.999, 3.639], [9.587, 2.61, 3.869], [0.47, 3.813, 9.095], [9.699, 6.938, 0.527], [2.553, 9.94, 6.489], [10.673, 4.795, 2.34], [7.904, 0.993, 7.986], [8.172, 8.53, 1.934], [2.513, 10.585, 0.738], [6.955, 2.653, 0.908], [1.017, 9.256, 2.286], [4.868, 1.604, 2.147], [6.252, 2.963, 8.454], [0.918, 8.859, 4.926], [2.184, 0.641, 3.281], [7.887, 10.224, 5.916], [7.85, 5.98, 2.013], [9.849, 1.348, 6.162], [6.178, 8.604, 8.483], [8.573, 7.347, 8.999], [2.288, 4.585, 6.66], [6.017, 7.532, 4.881], [1.441, 10.298, 8.919], [6.61, 5.009, 4.946], [4.526, 5.897, 6.194], [3.434, 8.255, 4.646], [0.29, 0.876, 1.434], [8.784, 3.343, 8.578], [3.596, 4.101, 2.321], [4.536, 6.552, 2.835], [7.014, 6.486, 7.122], [1.366, 5.48, 4.395], [9.559, 3.451, 0.145], [5.084, 2.883, 5.634], [10.45, 1.288, 9.473], [3.677, 5.571, 8.552], [9.98, 10.203, 7.635], [5.394, 8.933, 2.925], [7.245, 0.48, 2.413], [1.898, 3.312, 0.666], [2.512, 1.424, 7.612], [5.838, 9.854, 10.77], [0.343, 7.026, 9.451]], "Si": [[8.821, 0.194, 6.836], [4.985, 9.195, 9.503], [3.476, 3.702, 0.62], [10.068, 2.923, 9.549], [9.486, 2.85, 5.458], [9.846, 7.793, 9.963], [1.492, 10.808, 1.98], [8.983, 7.135, 2.005], [6.967, 7.19, 8.614], [6.454, 1.857, 2.23], [7.618, 2.579, 7.695], [6.072, 6.224, 5.846], [2.795, 10.71, 7.94], [3.138, 5.984, 7.04], [4.459, 6.316, 9.852], [6.5, 3.383, 5.074], [1.187, 4.193, 5.423], [2.265, 8.453, 5.784], [4.759, 7.819, 3.864], [0.663, 6.013, 3.003], [10.634, 10.492, 9.089], [3.398, 5.764, 1.949], [0.015, 8.832, 3.551]]}}, "structure_relaxed_by_dft": {"cubic_cell_side_angstrom": 10.808, "positions_angstrom": {"Ca": [[1.054, 0.641, 5.416], [7.298, 4.249, 10.225], [4.55, 10.364, 1.556], [8.575, 3.866, 2.294], [1.992, 1.516, 10.11], [1.826, 8.391, 0.001], [7.434, 9.551, 3.934], [0.703, 2.705, 2.601], [6.213, 7.532, 1.116], [0.554, 5.112, 0.154], [3.724, 2.349, 3.888], [9.091, 10.548, 1.396], [3.994, 3.143, 7.676], [0.042, 5.709, 7.629], [5.848, 1.165, 9.8]], "N": [[6.178, 6.18, 9.695], [4.201, 10.474, 8.77], [2.058, 7.224, 6.879], [1.892, 6.43, 1.875], [10.231, 7.216, 3.194], [10.046, 9.408, 10.235], [4.066, 7.9, 10.168], [3.977, 5.309, 0.371], [7.781, 2.961, 6.006], [10.439, 4.088, 5.997]], "O": [[6.654, 2.897, 3.478], [1.713, 2.82, 4.731], [4.11, 2.648, 10.317], [9.716, 9.974, 3.619], [9.56, 2.595, 3.843], [0.486, 3.839, 9.032], [9.662, 6.902, 0.528], [2.548, 9.917, 6.464], [10.644, 4.773, 2.324], [7.857, 1.009, 7.964], [8.122, 8.488, 1.932], [2.517, 10.529, 0.749], [6.953, 2.6, 0.877], [0.995, 9.208, 2.29], [4.803, 1.631, 2.096], [6.226, 2.996, 8.413], [0.873, 8.853, 4.935], [2.13, 0.646, 3.287], [7.831, 10.163, 5.92], [7.811, 5.932, 1.997], [9.792, 1.356, 6.151], [6.147, 8.534, 8.39], [8.578, 7.3, 8.939], [2.286, 4.575, 6.645], [5.971, 7.552, 4.891], [1.449, 10.246, 8.895], [6.543, 5.017, 4.882], [4.514, 5.912, 6.23], [3.379, 8.23, 4.633], [0.276, 0.864, 1.405], [8.764, 3.356, 8.524], [3.567, 4.06, 2.349], [4.516, 6.501, 2.883], [7.048, 6.432, 7.066], [1.388, 5.467, 4.372], [9.543, 3.442, 0.129], [5.046, 2.89, 5.621], [10.429, 1.293, 9.408], [3.623, 5.554, 8.568], [9.951, 10.158, 7.6], [5.333, 8.905, 2.896], [7.137, 0.448, 2.416], [1.92, 3.283, 0.658], [2.495, 1.428, 7.602], [5.919, 9.811, 10.679], [0.374, 7.011, 9.437]], "Si": [[8.776, 0.19, 6.821], [5.007, 9.151, 9.45], [3.509, 3.655, 0.637], [10.054, 2.928, 9.484], [9.444, 2.857, 5.429], [9.822, 7.767, 9.936], [1.475, 10.755, 1.975], [8.943, 7.094, 2.006], [6.971, 7.141, 8.554], [6.397, 1.851, 2.205], [7.588, 2.603, 7.648], [6.049, 6.219, 5.822], [2.799, 10.67, 7.918], [3.106, 5.98, 7.051], [4.462, 6.282, 9.836], [6.455, 3.392, 5.036], [1.189, 4.191, 5.411], [2.223, 8.434, 5.779], [4.71, 7.805, 3.861], [0.672, 5.996, 2.984], [10.605, 10.451, 9.057], [3.397, 5.717, 1.968], [10.789, 8.805, 3.552]]}}, "run_times": ["melt and quench on the learned potential PET-MAD-S 1.6 (with VASP's single points, to correct its pressure), 6 runs (94 to 106 atoms): 3,851 to 8,976 s each on 4 vCPUs (AMD EPYC, Intel Xeon).", "r²SCAN+rVV10 relaxation in VASP, 6 runs (94 to 106 atoms): 440 to 2,496 s each on 16 vCPUs (AMD EPYC).", "r²SCAN response to a field in VASP, 4 runs (96 to 106 atoms): 1,685 to 2,084 s each on 16 vCPUs (AMD EPYC).", "r²SCAN+rVV10 force constants in VASP, 4 runs (96 to 106 atoms): 563 to 932 s each on 16 vCPUs (AMD EPYC).", "r²SCAN+rVV10 elastic constants in VASP, 6 runs (94 to 106 atoms): 946 to 1,177 s each on 16 vCPUs (AMD EPYC).", "HSE06 levels in VASP, 4 runs (96 to 106 atoms): 185 to 229 s each on 16 vCPUs (AMD EPYC).", "r²SCAN optical spectrum in VASP, 4 runs (96 to 106 atoms): 679 to 924 s each on 16 vCPUs (AMD EPYC)."]}